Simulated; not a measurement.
{"property": "XPS core-level shifts at a defect", "host": "bulk 2H-MoS₂", "formula": "MoS2", "space_group": "P6_3/mmc", "defect": "Nb on a site of Mo next to a vacancy of S", "symbol": "Nb_Mo–v_S(-1)", "charge": -1, "series": ["Core-level shifts of Nb in bulk 2H-MoS₂", "Core-level shifts of the host's atoms around a guest on a site of Mo next to a vacancy of S in bulk 2H-MoS₂"], "method": "Every value is calculated by DFT, and not measured, in the plane-wave PAW program VASP 6.6.1. The cell has 120 sites, on the measured lattice (Physical Review B 65, 0921051, 2002), with one mean-value k-point, a cutoff of 320 eV and the PAW files Mo_sv, Nb_sv and S_GW. The start is the lowest state of this charge in an earlier search of many sites, shapes and spins, in r²SCAN and HSE06. Its relaxation is in the meta-GGA r²SCAN, as a closed shell. That state's bonds, charges and core levels are used to choose at most three atoms, within 5.5 Å of the defect. On that structure, r²SCAN, the screened hybrid HSE06 and the GGA PBEsol give each one's binding energy as the difference of two total energies (ΔSCF), without and with a whole core hole. Its electron leaves the cell, the valence electrons relax, and the atoms and the other core electrons are held. The hole has no spin, and there is no spin–orbit coupling. Such an energy holds a constant of the PAW file, so only its shift is given, from a reference in the same supercell. Our own code aligns each cell with the perfect one by its far atoms' core levels, and takes out the potential of a charged defect's images, as Kumagai and Oba's point charges (Phys. Rev. B 89, 195205) in the crystal's calculated static permittivity. Bader charges are from critic2, with the smooth valence density summed in the whole density's basins, so they can differ from all-electron ones. The warm-ups start from neutral atoms' density, which in a charged cell draws a harmless warning from VASP's mixer (BRMIX).", "definitions": "A positive shift is to a higher binding energy. It's that between two peaks of one sample, with one Fermi level, in the limit of few defects. A defect that moves the Fermi level also moves all the peaks together, which isn't counted. A charged defect's own potential is counted, with no screening by free carriers or by a nearby defect of the other sign. The initial-state part is from the Kohn–Sham core level in the ground state, and the screening part is the rest, which is negative where the electrons screen the hole better than at the reference. The final state is the one that an SCF with a closed shell reached, and there are no satellites, widths or intensities. Few atoms lie beside a dilute defect, so a shift doesn't show that its peak could be seen. A small v is a vacancy.", "lab_check": "This method missed its lab check, whose mark was a mean miss of 25%. On 36 shifts of a host's atom with one or two known bonds changed, r²SCAN's mean miss was 0.63 eV, or 56% of the measured shifts' mean size (59% in HSE06 and 52% in PBEsol). Of the 34 that were measured at 0.3 eV or more, it gave 33 the right sign and 1 almost no shift, but it gave the smaller shift of Si–H in silicon the wrong sign. All are lines of O, C, Si, Ge or As, so no metal's line was checked, and none was measured at a lone defect in a bulk crystal. They are of the same bond at a surface, at an interface or in a film, where its strain, screening and charge differ. Our shift was too large in 13 of the 14 where our defect was charged (mostly O–H), and too small in 15 of the 22 where it was neutral. On 6 shifts between two forms of a guest, mostly in heavily doped or implanted samples, r²SCAN's mean miss was 2.55 eV (89%), with every sign right. Most of that miss is from two shifts in SiO₂ between forms of opposite charge, which it made about 2.5 times too large.", "known_error": "In our tests in r²SCAN, a cell about twice as large moved 35 shifts at 16 charged defects by a mean 0.02 eV (1.5% of their mean size) and at most 0.08, and 12 shifts at 6 neutral ones by a mean 0.04 eV (6%) and at most 0.15, at a deep defect in silicon. A cutoff of 600 eV with harder PAW files for the light elements moved 20 shifts by a mean 0.01 eV (0.7%). Like atoms' core levels in the perfect cells differ by up to 0.04 eV, and mostly by under 0.01, so a shift of under 0.1 eV means little. Searching 61 defects again, with three times the random moves, found a lower state at 7 of their 183 stable charges (4%).", "notes": ["Any electrons in the empty site are counted in its neighbours' Bader charges, and can be shared out unevenly among like atoms, so only their sum is reliable.", "In our tests on a few gas molecules, the frozen core of this PAW file for S made S 2p shifts about 6% larger than all-electron ΔSCF's in PySCF.", "In our test on one pair of gas molecules, the frozen core of this PAW file for Mo made the Mo 3d shift 7% larger than all-electron ΔSCF's in PySCF."], "lines": [{"line": "Nb 3d", "atom": "Nb1", "which": "the defect's own Nb", "neighbours_in_r²SCAN": "5 S at 2.41 to 2.43 Å and 2 Mo at 3.09 Å", "Bader_charge_in_r²SCAN_e": 1.49, "against": "the line of Nb_Mo(-1) in the same crystal", "shift_eV": {"r²SCAN": 0.04, "HSE06": 0.06, "PBEsol": 0.03}, "agreement_between_methods": "The three methods agree that it's within 0.1 eV of zero. They span 0.03 eV.", "parts_in_r²SCAN_eV": {"initial_state": 0.11, "screening": -0.07}, "alignment_and_images_included_in_r²SCAN_eV": -0.08, "reference_sites_in_r²SCAN": [{"neighbours": "6 S at 2.44 Å", "Bader_charge_e": 1.62}]}, {"line": "S 2p", "atom": "S4", "which": "the S whose bonds the defect changes most, or one of several such, which is on or near a site of its own, 2.4 Å from the nearest part of the defect", "neighbours_in_r²SCAN": "2 Mo at 2.37 Å and 1 Nb at 2.41 Å", "Bader_charge_in_r²SCAN_e": -0.74, "against": "the line of S in the perfect crystal", "shift_eV": {"r²SCAN": -0.72, "HSE06": -0.73, "PBEsol": -0.7}, "agreement_between_methods": "The three methods agree on the sign. They span 0.03 eV, or 4% of their mean size.", "parts_in_r²SCAN_eV": {"initial_state": -0.8, "screening": 0.08}, "alignment_and_images_included_in_r²SCAN_eV": -0.34, "reference_sites_in_r²SCAN": [{"neighbours": "3 Mo at 2.40 Å", "Bader_charge_e": -0.62}]}, {"line": "Mo 3d", "atom": "Mo2", "which": "the Mo whose bonds the defect changes most, or one of several such, which is on or near a site of its own, 2.4 Å from the nearest part of the defect", "neighbours_in_r²SCAN": "5 S at 2.37 to 2.40 Å", "Bader_charge_in_r²SCAN_e": 1.02, "against": "the line of Mo in the perfect crystal", "shift_eV": {"r²SCAN": -0.69, "HSE06": -0.7, "PBEsol": -0.66}, "agreement_between_methods": "The three methods agree on the sign. They span 0.04 eV, or 6% of their mean size.", "parts_in_r²SCAN_eV": {"initial_state": -0.6, "screening": -0.09}, "alignment_and_images_included_in_r²SCAN_eV": -0.33, "reference_sites_in_r²SCAN": [{"neighbours": "6 S at 2.40 Å", "Bader_charge_e": 1.24}]}], "structure_in_r²SCAN": {"shape": "One Nb lies on a 6-fold site of Mo, with 5 S at 2.41 to 2.43 Å and 2 Mo at 3.09 Å. A 3-fold site of S is empty, 2.37 Å from the Nb.", "largest_force_eV_per_Å": 0.03, "triplet_above_the_closed_shell_at_this_structure_and_k_point_eV": 0.83, "nearest_and_most_shifted_atoms": {"columns": "atom, x, y and z (Å from the defect's middle), Bader charge (e), and initial-state shift (eV; Mo 3d, Nb 3d and S 2p) from its own site in the perfect crystal, or for one of the defect's own atoms from its reference", "rows": ["Nb1 -0.001 -0.882 0.789 +1.49 +0.11", "Mo2 1.535 1.798 0.815 +1.02 -0.60", "Mo3 -1.537 1.798 0.816 +1.03 -0.60", "S4 0.000 0.921 2.395 -0.74 -0.80", "S5 -1.587 -1.869 2.340 -0.69 -0.61", "S6 1.587 -1.871 2.339 -0.69 -0.61", "S7 -1.586 -1.822 -0.800 -0.72 -0.65", "S8 1.584 -1.821 -0.802 -0.73 -0.65", "S9 3.084 0.889 -0.774 -0.66 -0.40", "S10 -3.085 0.889 -0.773 -0.67 -0.40", "S11 1.537 3.573 -0.783 -0.66 -0.37", "S12 -1.537 3.573 -0.782 -0.66 -0.37", "Mo13 -3.162 -0.927 0.772 +1.21 -0.45", "Mo14 3.160 -0.927 0.771 +1.21 -0.45", "Mo15 1.585 -3.689 0.747 +1.22 -0.46", "Mo16 -1.586 -3.689 0.750 +1.22 -0.46"]}, "references": {"Nb_Mo(-1)": "One Nb lies on a 6-fold site of Mo, with 6 S at 2.44 Å."}, "primitive_cell_Å": ["3.1690 0.0000 0.0000", "-1.5845 2.7444 0.0000", "0.0000 0.0000 12.3240"], "supercell_matrix": [[4, 0, 0], [0, -1, -1], [3, 5, 0]], "nearest_image_Å": 12.7}, "run_times": ["r²SCAN relaxation in VASP, with core levels and a triplet's single point, 2 runs (119 to 120 atoms): 335 to 850 s each on 16 vCPUs (AMD EPYC).", "r²SCAN relaxation of the perfect cell in VASP, with core levels (120 atoms): 196 s on 16 vCPUs (AMD EPYC).", "r²SCAN single point in VASP, and its Bader charges in critic2, 3 runs (119 to 120 atoms): 137 to 335 s each on 16 vCPUs (AMD EPYC, Intel Xeon).", "r²SCAN single points without a core hole and with each, in VASP, from a semilocal warm-up, 4 runs (119 to 120 atoms): 333 to 955 s each on 16 vCPUs (AMD EPYC, Intel Xeon).", "HSE06 single point without a core hole, in VASP, from a semilocal warm-up, 3 runs (119 to 120 atoms): 637 to 1,398 s each on 16 vCPUs (AMD EPYC, Intel Xeon).", "HSE06 single point with a core hole, in VASP, from a semilocal warm-up, 6 runs (119 to 120 atoms): 765 to 1,375 s each on 16 vCPUs (AMD EPYC, Intel Xeon).", "PBEsol single points without a core hole and with each, in VASP, from a semilocal warm-up, 4 runs (119 to 120 atoms): 154 to 703 s each on 16 vCPUs (AMD EPYC).", "PBEsol single point without a core hole, in VASP, from a semilocal warm-up (120 atoms): 152 s on 16 vCPUs (AMD EPYC)."]}